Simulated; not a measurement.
{"formula": "Rb3La2YO6", "space_group": "C2/m", "property": "refractive index and optical absorption", "method": {"name": "r²SCAN by independent particles, moved to HSE06's gap, without excitons, local fields, phonons or spin–orbit coupling", "program": "dft", "known_error": "In our tests on 54 crystals with direct gaps over 1.2 eV, it missed the refractive index measured below the gap by 3% on average, while Abbe numbers were about a quarter too high, and absorption near the edge was often only half the measured."}, "notes": ["r²SCAN misplaces the f levels of La, so the transitions from or to them are unreliable.", "Coordinates of k are in the reciprocal axes of the conventional cell.", "The remaining notes are on the crystal's structure and ground state.", "The gap in r²SCAN is typically 20 to 30% too narrow, by our tests."], "values": {"refractive_index_at_long_wavelengths": 1.84, "electronic_permittivity": 3.39, "refractive_index_at_589_nm": 1.87, "refractive_index_at_589_nm_by_polarisation": {"perpendicular to the ab plane": 1.82, "along a": 1.9, "along b": 1.9}, "birefringence_at_long_wavelengths": 0.074, "birefringence_at_589_nm": 0.08, "abbe_number": 38, "onset_of_direct_absorption_at_1_per_μm_eV": 4.97, "onset_above_band_gap_eV": 0.13, "onset_of_direct_absorption_at_10_per_μm_eV": 5.54, "direct_absorption_at_589_nm_per_μm": 0, "efficiency_of_an_ideal_solar_cell_0.5_μm_thick_by_direct_absorption_percent": 0.0}, "structure": {"cell": {"a": 6.324, "b": 10.953, "c": 6.862, "beta": 107.87}, "sites": [["Rb", "2a", 0, 0, 0], ["Rb", "4g", 0, 0.3355, 0], ["La", "4h", 0, 0.1668, 0.5], ["Y", "2d", 0, 0.5, 0.5], ["O", "4i", 0.2418, 0, 0.6802], ["O", "8j", 0.2191, 0.3409, 0.6802]], "relaxed_in": "r²SCAN", "starting_structure": "a calculated one from the Alexandria database"}, "ground_state": {"method": "r²SCAN", "program": "dft", "energy_above_hull_meV_per_atom": 8, "magnetic_order": "none"}, "notes_on_the_results": {"notes": ["Every transition is moved up by 0.99 eV, which makes the least direct gap 4.92 eV, as in HSE06. The band gap in HSE06 is 4.84 eV, and without phonons nothing is absorbed between the two.", "The transition across r²SCAN's least direct gap, at the zone-boundary point k = (0, 1, 0), is weak: its Kane energy 2|p|²/m is 0.39 eV, as a mean over polarisations. The first transition at that point whose mean Kane energy is 1 eV or more lies 2.86 eV higher.", "Some polarisation reaches 1 per μm at 4.94 eV, and at 5.10 eV all of them do, a spread of 0.16 eV. The first polarisation lies along b and the last nearly perpendicular to the ab plane, 90° apart.", "Up to 12 eV, the mean ε₂, smoothed by 0.1 eV, has peaks of 3.8 at 7.8 eV and 5.0 at 9.8 eV.", "The onsets share the error of HSE06's gap. In our tests on crystals other than halides to which it gave 4 to 6 eV, HSE06 missed 14 measured band gaps by 0.4 eV on average, nearly always too narrow, and 28 edges of absorption by as much, either way."]}, "run_times": {"this_property": ["HSE06 single point with band energies (12 atoms, 3×3×3 k-mesh, bands at 6 k-points): 11 s on 16 vCPUs (Intel Xeon).", "r²SCAN single point with independent-particle optics (12 atoms, 100 k-points, 122 bands, k·p interpolation between the k-points): 84 s on 4 vCPUs (Intel Xeon).", "r²SCAN single point with independent-particle optics (12 atoms, 100 k-points, 1 k-point for the optics, 54 empty bands): 17 s on 4 vCPUs (AMD EPYC).", "Together these used 9.7 vCPU-minutes."]}}